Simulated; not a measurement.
{"reaction": "AlCl2(OiPr) → AlCl2(OH) + propene", "what": "Loss of an alkene from OiPr in dichloro(isopropoxo)aluminium, in the gas", "ligands": {"OiPr": "isopropoxo", "OH": "hydroxo"}, "about": "Each species is calculated as one uncharged molecule in vacuum, in its lowest form found, whatever its form in a real solid, liquid or vapour. Molecules are chosen to fill series, and some have never been made.", "series": ["Loss of an alkene from OiPr in MCl2(OiPr), in the gas", "Loss of an alkene from X in AlCl2X, in the gas", "Loss of an alkene from OiPr in Al(OiPr)Z2, in the gas"], "method": {"program": "The DFT code, in Gaussian basis sets, with all electrons and scalar relativity (X2C).", "structures": "Shapes, conformers and spins were searched with the learned potential OrbMol-v2. The lowest few of each spin were then relaxed in PBE0-D3(BJ), which also gave the harmonic vibrations. That used x2c-TZVPPall on C and H, and the energies' basis on other atoms.", "energies": "Single points on those structures, each with a search for lower electronic states, in x2c-TZVPPall (quadruple zeta from K on) with added diffuse functions, and with no counterpoise correction. Open shells are unrestricted, and so is a singlet where that lowers it. Each species has the spin that is lowest in ωB97M-V, which is the main method. ωB97M(2) is a double hybrid.", "CCSD(T)": "On restricted Hartree–Fock orbitals, in x2c-TZVPPall, plus MP2's change on going to x2c-QZVPPall with added diffuse functions. Hf to Hg instead have cc-pwCVTZ-PP and cc-pwCVQZ-PP, with core potentials. The valence is correlated, with any shells just under it, and the rest is frozen. It isn't extrapolated to a complete basis.", "thermal_terms": "An ideal gas at 1 bar, of rigid rotors with PBE0-D3(BJ)'s unscaled harmonic vibrations. The entropy of modes under about 100 cm⁻¹ is damped by Grimme's formula. Only one conformer counts, so entropies and free energies of floppy molecules are rough. All the methods share these terms, and the spin–orbit shift.", "charges_and_bond_orders": "Intrinsic charges and spin populations come from the DFT code's own form of intrinsic atomic orbitals, and bond orders are Wiberg–Mayer indices in similar orbitals.", "spin_orbit_coupling": "Only degenerate radicals' first-order lowering is counted, from their PBE0 orbitals, or for a free atom from the DFT code's built-in PBE atom."}, "check_against_measurements": "This kind of step is unchecked, as the check had no such case. On 16 measured enthalpies of reductive elimination (of H2, CH4, SiH4 or a halogen, mostly from groups 13 and 14), ωB97M-V is off by a mean of 11 kJ/mol (3.7%), and passes the marks that were set beforehand.", "check_of_the_search": "Of 139 random reactions that were searched again, with 2.5 times the effort and other random starts, 0 of 263 species and 2 of 32 saddles came out over 4 kJ/mol lower. The largest fall in a barrier was 41 kJ/mol (13%). The reaction enthalpies moved by a mean of 0.1 kJ/mol (0.04%). That leaves out 1 whose repeat hadn't ended.", "products_less_reactants": {"enthalpy_at_298_K_kJ_per_mol": {"ωB97M-V": 59.1, "PBE0-D3(BJ)": 67.9, "r²SCAN-D4": 62.4, "ωB97M(2)": 60.0, "CCSD(T)": 54.4}, "agreement": "The 5 values agree on its sign. They span 14 kJ/mol, or 23% of ωB97M-V's.", "its_parts_kJ_per_mol": {"ωB97M-V electronic energy": 70.6, "spin–orbit shift": 0.0, "PBE0-D3(BJ) zero-point energy": -13.8, "heating to 298 K": 2.3}, "PBE0-D3(BJ)_entropy_at_298_K_J_per_mol_K": 181, "ωB97M-V_Gibbs_energy_at_1_bar_kJ_per_mol": {"298 K": 5, "500 K": -34, "700 K": -74}, "D3(BJ)_dispersion's_part_of_PBE0's_value_kJ_per_mol": 11.6}, "barrier": {"path": "One step, in the reactant's spin, in which a hydrogen moves from the alkyl group's second carbon to the ligand's donor atom, whose bond to that group breaks. No other mechanism was searched, and one may be faster.", "search": "It's the lowest found in 24 tries with the learned potential OrbMol-v2, refined in PBE0-D3(BJ). Only the potential's own saddle, which lies close by, was followed downhill to both sides.", "check_against_measurements": "This kind of step is unchecked, as the check had no such case. A check on 9 measured activation energies (of β-hydride elimination from alkyls of B, Al and Ga, and of the decay of SiH4, Si2H6 and GeH4) missed its marks, as only 5 gave a saddle in PBE0. With ωB97M-V added for such saddles, 9 of the same cases give one, and ωB97M-V is off by a mean of 10 kJ/mol (6.3%), and most on Si2H6, whose saddle lies under its products. Its changes between like molecules are 83% off, and too few are clear for a verdict.", "from_the_separate_reactants_to_the_saddle_without_tunnelling": {"enthalpy_at_298_K_kJ_per_mol": {"ωB97M-V": 246.2, "PBE0-D3(BJ)": 241.7, "r²SCAN-D4": 225.7, "ωB97M(2)": 246.8, "CCSD(T)": 253.0}, "agreement": "The 5 values agree on its sign. They span 27 kJ/mol, or 11% of ωB97M-V's.", "its_parts_kJ_per_mol": {"ωB97M-V electronic energy": 266.1, "spin–orbit shift": 0.0, "PBE0-D3(BJ) zero-point energy": -20.7, "heating to 298 K": 0.8}, "PBE0-D3(BJ)_entropy_at_298_K_J_per_mol_K": 13, "ωB97M-V_Gibbs_energy_at_1_bar_kJ_per_mol": {"298 K": 242, "500 K": 240, "700 K": 237}, "D3(BJ)_dispersion's_part_of_PBE0's_value_kJ_per_mol": 1.1}, "saddle_in_PBE0-D3(BJ)": {"imaginary_wavenumber_cm⁻¹": 1578, "breaking": [{"bond": "C–H", "length_Å": 1.282, "order": 0.48}, {"bond": "O–C", "length_Å": 2.078, "order": 0.31}], "forming": [{"bond": "O–H", "length_Å": 1.379, "order": 0.27}], "moving_hydrogen's_intrinsic_charge_e": 0.34, "centre's_intrinsic_charge_e": 1.15, "atoms_Å": "Al 0.000 0.000 0.000; Cl 0.724 0.472 -1.901; Cl -1.251 1.430 0.893; C 0.319 -3.625 1.950; C -0.229 -2.466 2.519; C -1.678 -2.197 2.575; O 0.327 -1.412 0.816; H -0.364 -4.394 1.607; H 0.511 -2.764 1.020; H 1.296 -3.952 2.285; H 0.412 -1.827 3.115; H -2.046 -2.626 3.516; H -2.205 -2.690 1.758; H -1.903 -1.133 2.577"}}, "rates": {"method": "Transition-state theory for this one path, with no tunnelling or recrossing. It's capped where the step or its reverse would outrun the collisions of hard spheres 5 Å across. It's the forward rate alone, in the high-pressure limit, so a small molecule at a reactor's pressure can be far slower, and a surface far faster. The rates aren't checked against measurements, and an error of 10 kJ/mol changes one 8-fold at 300 °C. The methods share their entropies, whose error can be tenfold too, and isn't in the spread.", "200 °C": {"log10_of_the_rate_per_s": {"ωB97M-V": -13.5, "PBE0-D3(BJ)": -13.0, "r²SCAN-D4": -11.2, "ωB97M(2)": -13.6, "CCSD(T)": -14.3}, "spread_across_methods_in_powers_of_ten": 3.0, "in_ωB97M-V": {"set_by": "the saddle", "ΔH_kJ_per_mol": 247, "log10_of_the_prefactor_of_exp(−ΔH/RT)_per_s": 13.8}}, "300 °C": {"log10_of_the_rate_per_s": {"ωB97M-V": -8.7, "PBE0-D3(BJ)": -8.3, "r²SCAN-D4": -6.8, "ωB97M(2)": -8.7, "CCSD(T)": -9.3}, "spread_across_methods_in_powers_of_ten": 2.5, "in_ωB97M-V": {"set_by": "the saddle", "ΔH_kJ_per_mol": 247, "log10_of_the_prefactor_of_exp(−ΔH/RT)_per_s": 13.9}}, "400 °C": {"log10_of_the_rate_per_s": {"ωB97M-V": -5.3, "PBE0-D3(BJ)": -4.9, "r²SCAN-D4": -3.7, "ωB97M(2)": -5.3, "CCSD(T)": -5.8}, "spread_across_methods_in_powers_of_ten": 2.1, "in_ωB97M-V": {"set_by": "the saddle", "ΔH_kJ_per_mol": 247, "log10_of_the_prefactor_of_exp(−ΔH/RT)_per_s": 13.9}}}, "species": [{"species": "AlCl2(OiPr)", "name": "dichloro(isopropoxo)aluminium", "formula": "C3H7AlCl2O", "spin": "singlet", "starts_relaxed": {"by the learned potential": 32, "by DFT, until clearly higher": 3}, "in_PBE0-D3(BJ)": {"bonds_to_the_centre": [{"ligand": "Cl", "count": 1, "distances_Å": {"Al–Cl": 2.083}, "bond_order": 0.93, "relaxed_force_constant_N_per_m": 265, "ligand's_intrinsic_charge_e": -0.37}, {"ligand": "Cl", "count": 1, "distances_Å": {"Al–Cl": 2.073}, "bond_order": 0.97, "relaxed_force_constant_N_per_m": 278, "ligand's_intrinsic_charge_e": -0.36}, {"ligand": "OiPr", "count": 1, "distances_Å": {"Al–O": 1.663}, "bond_order": 0.83, "relaxed_force_constant_N_per_m": 435, "ligand's_intrinsic_charge_e": -0.45}], "angles_degrees": {"Cl–Al–Cl": [119], "Cl–Al–O": [118, 123]}, "centre's_charge_e": {"intrinsic": 1.18, "Bader": 2.45}, "dipole_moment_D": 2.24, "highest_filled_level_eV": -8.49, "orbital_gap_eV": 7.48, "zero_point_energy_kJ_per_mol": 268.0, "entropy_at_298_K_J_per_mol_K": 407, "strongest_harmonic_infrared_bands_[cm⁻¹,km/mol]": [[612, 195], [723, 50], [1061, 84], [1217, 322], [3125, 53]], "atoms_Å": "Al 0.000 0.000 0.000; Cl 0.658 0.640 -1.869; Cl -2.024 -0.358 0.268; C 2.857 1.315 1.412; C 2.407 -0.123 1.563; C 3.206 -1.071 0.691; O 1.025 -0.241 1.287; H 2.256 1.973 2.041; H 3.903 1.426 1.702; H 2.758 1.639 0.372; H 2.529 -0.422 2.610; H 4.264 -1.043 0.958; H 2.849 -2.095 0.812; H 3.114 -0.789 -0.362"}}, {"species": "AlCl2(OH)", "name": "dichloro(hydroxo)aluminium", "formula": "HAlCl2O", "spin": "singlet", "starts_relaxed": {"by the learned potential": 24, "by DFT, until clearly higher": 3}, "in_PBE0-D3(BJ)": {"bonds_to_the_centre": [{"ligand": "Cl", "count": 2, "distances_Å": {"Al–Cl": 2.069}, "bond_order": 0.96, "relaxed_force_constant_N_per_m": 283, "ligand's_intrinsic_charge_e": -0.36}, {"ligand": "OH", "count": 1, "distances_Å": {"Al–O": 1.676}, "bond_order": 0.81, "relaxed_force_constant_N_per_m": 431, "ligand's_intrinsic_charge_e": -0.49}], "angles_degrees": {"Cl–Al–Cl": [120], "Cl–Al–O": [118, 122]}, "centre's_charge_e": {"intrinsic": 1.22, "Bader": 2.45}, "dipole_moment_D": 1.59, "highest_filled_level_eV": -9.34, "orbital_gap_eV": 8.05, "zero_point_energy_kJ_per_mol": 44.8, "entropy_at_298_K_J_per_mol_K": 323, "strongest_harmonic_infrared_bands_[cm⁻¹,km/mol]": [[354, 110], [587, 106], [666, 291], [906, 110], [3973, 109]], "atoms_Å": "Al 0.000 0.000 0.000; Cl -0.350 0.866 -1.847; Cl 1.867 -0.804 0.431; O -1.251 -0.030 1.116; H -1.171 -0.408 1.988"}}, {"species": "propene", "name": "propene", "formula": "C3H6", "smiles": "C=CC", "spin": "singlet"}], "run_times": ["search over shapes, conformers and spins, with the learned potential OrbMol-v2, 3 runs (5 to 14 atoms): 18 to 74 s each on 4 vCPUs (AMD EPYC).", "PBE0-D3(BJ) relaxations and vibrations, in the DFT code (14 atoms): 190 s on 8 vCPUs (AMD EPYC).", "single points in four functionals, with PBE0's charges and bond orders, in the DFT code, 2 runs (14 atoms): 72 to 76 s each on 8 vCPUs (AMD EPYC).", "PBE0-D3(BJ) relaxations and vibrations, in the DFT code, 2 runs (5 to 9 atoms): 12 to 56 s each on 4 vCPUs (AMD EPYC).", "single points in four functionals, with PBE0's charges and bond orders, in the DFT code, 2 runs (5 to 9 atoms): 27 to 35 s each on 4 vCPUs (AMD EPYC).", "CCSD(T) in a triple-zeta basis, and MP2 in a quadruple-zeta one, in the DFT code, 2 runs (14 atoms): 82 to 100 s each on 16 vCPUs (AMD EPYC).", "CCSD(T) in a triple-zeta basis, and MP2 in a quadruple-zeta one, in the DFT code, 2 runs (5 to 9 atoms): 7 to 10 s each on 8 vCPUs (AMD EPYC).", "search for the saddle point, with the learned potential OrbMol-v2 (14 atoms): 120 s on 4 vCPUs (Intel Xeon).", "PBE0-D3(BJ) saddle search and vibrations, in the DFT code (14 atoms): 98 s on 8 vCPUs (AMD EPYC)."]}